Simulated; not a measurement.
{"formula": "CaSnSb2", "space_group": "I4/mcm", "property": "relaxed structure and formation energy", "method": {"name": "r²SCAN+rVV10", "program": "dft"}, "notes": ["A learned potential took the relaxation's first steps, and DFT finished it. No distortion of lower symmetry was looked for, except any that an order of spins or orbitals brings, so the crystal may be unstable against one.", "The values with spin–orbit coupling rest on a further run, with no atom moved. All the others leave it out.", "The hull is built from a list of measured and predicted phases of these elements, in the same method. Most of those were relaxed by a learned potential and then loosely by DFT, which in a few left the potential's cell as it was.", "The states at the Fermi level are averaged over about 0.1 eV.", "The formation energy is relative to fcc Ca, grey Sn and rhombohedral Sb.", "Our list of phases has no other structure of this formula, so none was compared."], "structure": {"cell": {"a": 8.071, "c": 7.095}, "sites": [["Ca", "4a", 0, 0, 0.25], ["Sn", "4b", 0, 0.5, 0.25], ["Sb", "8h", 0.1983, 0.6983, 0]], "relaxed_in": "r²SCAN+rVV10", "before_relaxation": {"source": "a calculated one from the Alexandria database", "space_group": "I4/mcm", "cell": {"a": 8.138, "c": 7.087}, "sites": [["Ca", "4a", 0, 0, 0.25], ["Sn", "4b", 0, 0.5, 0.25], ["Sb", "8h", 0.2043, 0.7043, 0]]}}, "values": {"formation_energy_eV_per_atom": -0.527, "energy_above_hull_meV_per_atom": 37, "cohesive_energy_eV_per_atom": 3.35, "band_gap_eV": 0.0, "states_at_fermi_level_per_eV_per_atom": 0.21, "unenhanced_sommerfeld_coefficient_mJ_per_K2_per_mol_of_atoms": 0.49, "density_g_per_cm3": 5.78, "volume_Å3_per_atom": 28.89, "magnetic_order": "none", "formation_energy_with_spin_orbit_eV_per_atom": -0.528, "band_gap_with_spin_orbit_eV": 0.0, "states_at_fermi_level_with_spin_orbit_per_eV_per_atom": 0.22, "dimensions_of_bonding": 3, "is_polar": false, "nearest_neighbours_Å": {"Sn–Sb": 2.88, "Ca–Sb": 3.41}, "neighbours": {"Ca": "8 Sb at 3.41 Å and 2 Ca at 3.55 Å", "Sn": "4 Sb at 2.88 Å [tetrahedron, angles 104 to 112°]", "Sb": "2 Sn at 2.88 Å (76° apart) and 4 Ca at 3.41 Å"}, "shortest_distances_of_other_pairs_Å": {"Sn–Sn": 3.55, "Sb–Sb": 3.74}, "lowest_mixture_of_other_formulas": [{"formula": "CaSn3Sb4", "space_group": "Pnma", "share_of_atoms": 0.5, "formation_energy_eV_per_atom": -0.302, "structure_is_by_analogy": true}, {"formula": "Ca5Sn2Sb6", "space_group": "Pbam", "share_of_atoms": 0.406, "formation_energy_eV_per_atom": -0.85, "structure_is_by_analogy": true}, {"formula": "CaSb2", "space_group": "P2_1/m", "share_of_atoms": 0.094, "formation_energy_eV_per_atom": -0.73, "structure_is_from": "the Materials Project"}], "energy_above_that_mixture_meV_per_atom": 37}, "notes_on_the_results": {"notes": ["No moments survive from a start with parallel spins.", "Its electrons could fill whole bands, but these overlap the next by at least 0.73 eV."], "on_the_method": {"known_error": "On compounds with a large volume per atom in our tests, it missed measured formation enthalpies by 0.06 eV per atom and volumes by 1.7% on average. Its competing phases and elements may have used any of our builds. Put on one zero, their energies agreed within 0.13 meV per atom in nine of ten, but about one magnetic run in fifty ended in another state."}}, "run_times": {"relaxation_and_ground_state": ["The learned potential PET-MAD, first guess at the structure, which DFT may not use (8 atoms): 16 s on 4 vCPUs (AMD EPYC).", "r²SCAN+rVV10 single point, 4 runs (8 atoms): from 11 s (45 k-points, spin-polarised) to 20 s (144 k-points, spin-polarised, light settings) on 4 vCPUs (AMD EPYC), summing to 61 s.", "r²SCAN+rVV10 relaxation (8 atoms, 192 k-points, 5 steps): 11 s on 16 vCPUs (AMD EPYC).", "r²SCAN+rVV10 single point with band energies, 2 runs (8 atoms, 192 k-points): 10 s (bands at 94 k-points) and 16 s (bands at 311 k-points) on 16 vCPUs (AMD EPYC).", "r²SCAN+rVV10 single point with band energies, 2 runs (8 atoms, 192 k-points): 14 s (bands at 13 k-points) and 23 s (bands at 21 k-points) on 4 vCPUs (AMD EPYC).", "r²SCAN+rVV10 single point with density of states (8 atoms, 5×5×5 k-mesh, 10×10×10 k-mesh for the density of states): 10 s on 16 vCPUs (AMD EPYC).", "r²SCAN+rVV10+SOC single point with density of states (8 atoms, 5×5×5 k-mesh, 10×10×10 k-mesh for the density of states): 19 s on 16 vCPUs (AMD EPYC).", "Together these used 25 vCPU-minutes."]}}